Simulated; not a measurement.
{"formula": "La3BeAlS7", "space_group": "P6_3", "property": "point defect", "of": {"defect": "La on Al's site"}, "method": {"name": "r²SCAN supercell at one k-point, searched from several starting structures in PBEsol, corrected for its size, and set against HSE06's band edges", "program": "VASP 6.6.1, with our DFT code for the band edges and the permittivity, and pydefect 0.10.1 for the correction"}, "notes": ["Charges from +2 to −4 were calculated, in a supercell of 48 atoms whose images lie 10.2 Å apart. There, at one mean-value k-point, away from Γ, VASP relaxed 26 defect structures with PBEsol, and then, with r²SCAN, the best at each charge that the defect held. A relaxation stops, often at its first step in the second functional, once it is predicted to gain under 4 meV more in the first or 8 meV in the second, and that gain is counted. One that runs out of steps may have up to 50 meV left. The size correction (after Kumagai and Oba) uses a static permittivity of 16.6 to 19.7 by axis.", "An electron that might trap itself beside it wasn't sought. This La has its usual valence at a charge of 0, so at −2 the last electrons may be trapped on the host's atoms beside it. Only the nearest neighbours are listed, so longer bonds may be left out. HSE06 often makes so wide a gap too narrow, by a few tenths of an eV or, in the widest, by over 2 eV, so levels may lie further from one edge or both than is given, and one just inside the true gap may be missed. The edges' error also passes into the formation energies of charged states, and of those with a shallow or localised carrier.", "The remaining notes are on the crystal's structure and ground state.", "The gap in r²SCAN is typically 20 to 30% too narrow, by our tests."], "caution": "Some of these results are doubtful; see the notes after them.", "structure": {"cell": {"a": 10.198, "c": 5.989}, "sites": [["La", "6c", 0.1411, 0.3916, 0], ["Be", "2b", "1/3", "2/3", 0.4126], ["Al", "2a", 0, 0, 0.2956], ["S", "2b", "1/3", "2/3", 0.7633], ["S", "6c", 0.0785, 0.2153, 0.5527], ["S", "6c", 0.1125, 0.5925, 0.2845]], "relaxed_in": "r²SCAN", "starting_structure": "a calculated one from the Materials Project"}, "values": {"host_band_gap_eV": 3.01, "stable_charges": [0, -2], "transition_levels": [{"charges": "0/-2", "above_valence_band_eV": 2.65, "below_conduction_band_eV": 0.35}], "formation_energy_with_fermi_level_at_valence_band_top_eV": {"0": 1.72, "-1": 4.52, "-2": 7.03, "-3": 10.27, "-4": 13.69}, "formation_energy_with_fermi_level_in_mid_gap_eV": 1.72, "growth_for_these_energies": {"favours_the_defect": "most", "chemical_potentials_from_elements_at_0_K_eV": {"La": -2.83, "Al": 0.0}, "in_equilibrium_with": ["the phases into which the crystal would decompose, in its place", "solid La₂S₃ from the Materials Project", "solid La₉Al₅S₂₁ from the Materials Project"]}, "capture_of_a_carrier": {"charge_before": -2, "captures": "hole", "zero_phonon_line_eV": 2.51, "relaxation_energy_eV": 0.46, "mean_phonon_energy_meV": 40, "huang_rhys_factor": null, "classical_barrier_to_nonradiative_capture_eV": 2.25, "emission_peak_if_radiative_eV": 2.04, "emission_width_at_300_K_eV": 0.4}}, "ground_state": {"method": "r²SCAN", "program": "our DFT code", "energy_above_hull_meV_per_atom": 66, "magnetic_order": "none"}, "notes_on_the_results": {"notes": ["Aligned by the mean electrostatic potential, HSE06's valence-band top lies 0.34 eV below r²SCAN's, and its conduction-band bottom 0.14 eV above r²SCAN's, whose gap is 2.53 eV with the supercell's settings. Unless it is said below, a deep level stays put while those edges move, so its depth changes by that edge's shift.", "The level (0/−2) takes more than one electron at once (negative U), and there the charge −1 lies 0.14 eV higher.", "At a charge of 0, it has 6 S at 2.74 Å and 2 Al at 3.12 to 3.16 Å, where Al had 6 S at 2.41 to 2.46 Å and 2 Al at 2.99 Å. At a charge of −2, it has 6 S at 2.75 to 2.89 Å and 2 Al at 2.92 to 3.30 Å, where Al had 6 S at 2.41 to 2.46 Å and 2 Al at 2.99 Å, and lies 0.4 Å off the site.", "These energies put the crystal 65 meV per atom above its competing phases of other formulas, so it is taken as level with them, which narrows the chemical potentials' range or fixes them.", "At a charge of −2 the defect can capture a hole from the valence-band top, which frees 2.51 eV. The atoms then move, by 7.0 amu^½ Å in mass-weighted distance, and give 0.46 eV to phonons, so the emission peaks at 2.04 eV. Of that relaxation, 0.22 eV is the correction for the cell's size, mostly for the ions' polarisation beyond it. The motion and its forces are only those within the cell. By the forces that set off that motion, the phonons' mean energy is 40 meV, and so the Huang–Rhys factor is 12. That makes the band 0.32 eV wide at half its height in the cold, and 0.40 eV at 300 K. The two states' parabolas cross 2.3 eV up, which is the classical barrier to capture without light. Any error in HSE06's gap passes into these energies. This capture is at the level (−1/−2), 2.51 eV above the valence-band top and 0.50 eV below the conduction-band bottom. That isn't among the levels above, since the state at a charge of −1 misses being stable by 0.14 eV where it comes nearest. In that state, with one unpaired electron and 48% of the atoms' spin on two La, it has 6 S at 2.73 to 2.79 Å and 2 Al at 3.12 to 3.15 Å, where Al had 6 S at 2.41 to 2.46 Å and 2 Al at 2.99 Å. Stiff modes rule the phonons' mean energy, and far softer ones the atoms' motion, so that Huang–Rhys factor can't be trusted. In our tests in GaN, this method's emission peaks were 0.15 to 0.9 eV too low.", "Where La has a partly filled d or f shell, its levels are less sure, since r²SCAN misplaces such a shell. Much of the conduction-band bottom lies on La, whose 4f levels r²SCAN misplaces, so the defect's levels are less sure than usual.", "No growth is in equilibrium with so unstable a crystal. Its own atoms' chemical potentials are on average 0.07 eV higher than those that are used, and one element's may be many times that, which would shift the formation energies, but not the levels.", "The remaining notes are on the crystal's structure and ground state.", "The crystal lies 66 meV per atom above another structure of this formula, one from the Materials Project in space group P6_3 too but with its atoms arranged differently."], "on_the_method": {"known_error": "This sort of defect wasn't checked systematically, but donors' levels deeper than 0.1 eV were 0.4 eV from measured ones on average, and anion vacancies' 0.6 eV; formation energies were 0.5 eV off for Schottky and Frenkel pairs, nearly all in halides, and a like calculation of neutral oxygen vacancies was 0.8 eV off."}}, "run_times": {"this_property": ["Our DFT code, r²SCAN single point (24 atoms, 36 k-points): 31 s on 4 vCPUs (Intel Xeon).", "Our DFT code, HSE06 single point with band energies (24 atoms, 36 k-points, bands at 2 k-points): 1.7 min on 32 vCPUs (AMD EPYC).", "Our DFT code, r²SCAN single point with band energies (24 atoms, 45 k-points, bands at 4 k-points): 39 s on 4 vCPUs (Intel Xeon).", "Our DFT code, r²SCAN DFPT Γ-point phonons, permittivity and Born charges with their ground state (24 atoms, 45 k-points, further k-points of its own for the field's response): 2.8 min on 16 vCPUs (Intel Xeon).", "pydefect, finite-size charge corrections, 34 runs: 1 to 4 s each on 4 vCPUs, summing to 73 s.", "Its runs, timed or not, include those on the perfect crystal, and any on an element, but not those behind its hull of competing phases."]}}